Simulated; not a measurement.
{"material": "amorphous Ta₇₀La₃₀ oxide", "nominal_atomic_percent": {"La": 9.38, "O": 68.75, "Ta": 21.88}, "how_its_cells_were_made": "The learned potential PET-MAD-S 1.6 cooled 6 melts of about 99 atoms (starting temperature 4200 to 4500 K) at 92 to 99 K/ps, with its pressure corrected to DFT's, to 45% of their starting temperature, and then to 300 K in a few ps. VASP, in r²SCAN+rVV10 without spin, then relaxed each glass's atoms and volume at 0 K. Springs kept the hot anions from pairing. So fast a quench leaves more disorder than a real glass has, and the composition may really crystallise or unmix.", "cell": "Number 4 of 6. One cell's values scatter about the glass's.", "atoms_in_the_cell": {"La": 9, "O": 66, "Ta": 21}, "structure": {"method": "A learned potential's quench, last relaxed in r²SCAN+rVV10 by our DFT code.", "cubic_cell_side_angstrom": 10.935, "positions_angstrom": {"La": [[5.91, 4.18, 4.95], [3.81, 8.0, 4.43], [0.83, 10.53, 4.87], [6.34, 3.28, 1.17], [10.61, 8.15, 9.75], [0.57, 3.94, 9.24], [2.43, 5.35, 1.84], [6.22, 10.57, 1.57], [6.05, 10.88, 8.04]], "O": [[4.77, 1.33, 0.6], [2.04, 9.73, 3.02], [10.23, 5.76, 10.26], [10.48, 7.25, 7.57], [6.62, 8.61, 8.1], [2.4, 1.47, 1.72], [1.8, 7.36, 2.72], [6.75, 3.5, 7.13], [7.01, 8.64, 3.44], [9.07, 4.44, 8.47], [9.77, 9.09, 3.64], [5.75, 6.69, 5.51], [9.98, 3.1, 2.62], [6.71, 10.88, 5.5], [1.92, 8.46, 8.91], [1.63, 3.42, 3.17], [0.55, 4.82, 6.44], [2.32, 7.18, 0.13], [6.5, 6.05, 8.48], [10.82, 5.59, 2.36], [8.01, 0.39, 3.18], [2.74, 6.04, 5.09], [7.78, 1.4, 8.52], [10.89, 1.09, 3.27], [4.26, 3.79, 2.35], [2.08, 3.02, 7.34], [7.18, 8.56, 0.94], [2.27, 1.82, 9.77], [8.53, 4.43, 0.83], [4.16, 5.13, 9.84], [1.92, 8.71, 5.98], [2.19, 5.64, 8.24], [6.89, 3.91, 9.88], [4.43, 4.79, 7.06], [4.8, 10.06, 3.54], [8.38, 7.35, 9.67], [5.26, 1.91, 3.86], [1.51, 10.35, 0.19], [4.35, 9.75, 6.23], [1.96, 0.17, 7.18], [10.06, 2.12, 8.66], [6.29, 9.99, 10.15], [2.94, 0.91, 4.49], [3.82, 9.74, 0.87], [3.47, 3.56, 5.04], [4.66, 2.53, 8.84], [9.39, 5.03, 4.58], [8.29, 5.92, 6.51], [9.35, 10.21, 9.81], [7.76, 3.08, 3.41], [1.15, 3.79, 0.59], [4.78, 7.67, 10.19], [4.87, 7.05, 2.49], [3.73, 10.76, 9.04], [3.96, 7.71, 7.75], [0.08, 8.44, 1.23], [9.45, 0.17, 5.25], [10.54, 1.57, 0.31], [8.78, 6.84, 2.48], [6.79, 6.26, 0.36], [7.73, 1.35, 0.4], [4.5, 1.32, 6.68], [6.94, 5.29, 2.96], [0.02, 7.2, 4.75], [9.07, 2.59, 5.76], [8.11, 8.48, 5.97]], "Ta": [[2.09, 8.94, 1.36], [10.66, 7.44, 2.83], [9.13, 1.72, 3.93], [8.21, 9.71, 4.56], [8.52, 2.87, 7.53], [3.06, 1.58, 7.97], [3.24, 6.89, 9.35], [8.35, 5.43, 10.12], [5.39, 4.26, 8.68], [0.63, 2.34, 1.7], [2.83, 9.31, 7.45], [6.58, 8.11, 10.04], [3.19, 0.49, 10.92], [6.93, 7.13, 6.86], [9.09, 1.03, 10.08], [6.72, 7.11, 2.2], [10.22, 6.18, 6.12], [3.27, 2.5, 3.45], [2.57, 4.81, 6.41], [4.9, 0.32, 4.94], [8.97, 4.81, 2.83]]}}, "density": {"method": "The volume that VASP's r²SCAN+rVV10 gave after the learned potential's quench.", "known_error": "It was 4% from the measured density (root mean square) in 45 oxide glasses and dense films.", "g_per_cm3": 7.76}, "thermal_conductivity": {"method": "Calculated by the harmonic theory of Allen and Feldman, in r²SCAN+rVV10 without spin, by our plane-wave PAW DFT code. That relaxed the cell's atoms again at its volume, to 0.003 eV/Å, and found its force constants by perturbation theory, at 500 eV and Γ. They were interpolated to 4×4×4 wavevectors, with the long-ranged forces of the Born charges. A mode's diffusivity sums its couplings to the others by the heat flux, and we gave that sum's delta function a Gaussian's standard deviation of 1.1 meV, which is four spacings of the lower half of the modes. The modes have Bose–Einstein statistics, and the structure is frozen at every temperature. Anharmonicity, the long free paths of sound waves, any electrons' heat and a film's interfaces are left out.", "known_error": "It usually reads low, and it failed its check on films. For about 55 bulk oxide glasses at room temperature, it gave a median 0.8 of the measured value, and 0.65 to 1.1 for eight in ten. About a quarter of those were measured as diffusivities, which we multiplied by our own heat capacities. For 19 oxide and nitride films the median was 0.8 too, but that range was 0.5 to 1.6, and it predicted the changes between one laboratory's films no better than assuming none. In–Zn and In–Ga–Zn oxides read 0.45 to 0.75, and no oxide of Hf or Zr could be checked. Other temperatures are nearly unchecked, and the cold values can be much lower still, as Si₃N₄'s was at 100 K.", "at_300_k_w_per_m_k": 0.745, "along_x_y_and_z_at_300_k_w_per_m_k": [0.664, 0.778, 0.793], "by_temperature_w_per_m_k": {"100 K": 0.39, "150 K": 0.522, "200 K": 0.62, "250 K": 0.692, "300 K": 0.745, "400 K": 0.812, "500 K": 0.851, "600 K": 0.874}}, "dielectric_response": {"method": "Perturbation theory in r²SCAN+rVV10 by our DFT code, on a shifted 2×2×2 mesh, with the ions' part from the harmonic modes at Γ. One soft mode can dominate that part in a cell.", "known_error": "These weren't themselves checked against measurements. In 356 oxide cells both constants were a median 2% above those of a method in VASP, whose static constant erred by about 25% against measured oxides. That one was 1.6 to 1.8 times too high for five of nine films with much La or Zr, and only 0.4 to 0.6 of the four highest measured constants, those of Nb₂O₅, SrTa₂O₆, LaLuO₃ and a bismuth borate.", "electronic_dielectric_constant": 4.44, "static_dielectric_constant": 23.8, "mean_born_charges_e": {"La": 4.52, "O": -2.52, "Ta": 5.98}}, "run_times": ["r²SCAN+rVV10 relaxation, perturbation theory with a field and Allen–Feldman sums in our DFT code (96 atoms): 532 s on 16 vCPUs (AMD EPYC)."]}